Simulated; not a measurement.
{"what": "The passage of one Xe atom from the gas through graphene with a 16-atom hole (four rings, fused as in pyrene) whose 10 rim atoms are replaced by O.", "series": ["Gases through graphene with a 16-atom hole (four rings, fused as in pyrene) whose 10 rim atoms are replaced by O (the gas changes)", "Xe through openings in graphene (the opening changes)"], "method": "Plane-wave PAW DFT in VASP 6.6.1, with Gaussian smearing of 0.05 eV, and a correction of the energy for the cell's dipole. Structures, and every value that names no other method, are from r²SCAN+rVV10 on a shifted 2×2 k-mesh, at its own lattice constant. Structures, paths and vibrations are on quicker settings (450 eV, coarser grids and softer datasets), and the values under energies are single points at 500 eV. At each minimum and top the next lower total moment was tried too. So was the next higher, if the free guest and the empty sheet have that much, if moments were opposed, or if the gap for turning a spin was under 1.2 eV. Where a low-lying state had two or more unpaired electrons on separate atoms, one start with those opposed was tried as well. The values of HSE06+D3(BJ), rev-vdW-DF2, RPBE+D3(0) are single points at those structures, from r²SCAN+rVV10's lowest spin state and any of another total within 0.4 eV, and not their own minima or saddles. D3 is added by the library dftd3, with no three-body term. Each value under energies includes the change that r²SCAN+rVV10 gave on a shifted 4×4 k-mesh. The periodic cell is neutral, with one guest, and the sheet free-standing, with no substrate or field. Spin is collinear, with no spin–orbit coupling. Energies are static, with no zero-point or thermal terms, except where they say so.", "search": "The learned potential PET-MAD-S 1.6 proposed the structures. It relaxed the gas from 36 random places and turns within the sheet, each at a fixed height and within 4.1 Å of the defect's middle, and from ten above it. From 1 of the lowest of those in which the gas and the sheet stayed whole, it pulled the gas out to both sides, which gave 1 whole way through. r²SCAN+rVV10 followed the lowest from end to end, by our own optimiser: each image was relaxed across the path, with a spring to its proposed place, and the saddles of any highest humps were then converged with no spring. A saddle's order was tested only in the gas's own vibrations. Minima were relaxed in r²SCAN+rVV10 with every atom free and the cell fixed. No way was tried on which the gas comes out in pieces or changes atoms with the sheet, and reactions weren't searched for, so a lower route or minimum may exist.", "lab_check": "This kind missed four of its five marks against measurements, in r²SCAN+rVV10, one of them only for want of two rates. The barriers out of bilayer silica's cage for Ar, Kr and Xe are 1% under, 11% over and 22% over those that we infer from release temperatures on Ru (Zhong et al., Adv. Funct. Mater. 29, 1806583), so their rise from Ar to Xe is 57% too steep. Ten wells on graphene are 19% deeper in all than values scaled from graphite's, and neon's twice as deep. Three wells' heights are within 4%. Of twelve measured limits on rates through perfect sheets, ten are met, and for two we have no rate. We found no measured barrier for a known vacancy, boundary or hole, so those are unchecked.", "known_errors": "The search can miss a lower path or minimum. Eight random cases were searched again, harder and from another seed: seven gave the same within 2 meV, and one a top 16% higher. In cells 1.8 times as large, three cases on graphene and h-BN had tops and wells within 7%. The other functionals are at the main one's lattice constant, so part of their spread is strain. In graphene and h-BN, RPBE gains about 0.8 eV for each Å by which the sheet's bonds lengthen in all, which can be most of a low barrier, and rev-vdW-DF2 a third of that. On the chalcogenides that turns the relaxations' noise into up to 0.01 eV, or all of helium's well. ", "definitions": "Energies count from the free, relaxed gas and the empty sheet, unless they say otherwise. The path runs from above the sheet to below it. A height is that of the gas's centre of mass over the sheet's middle plane, as that lies about the opening. A well is a minimum in which the gas is whole, and none of its atoms lies within 1.2 times their covalent radii's sum of one of the sheet's. A minimum that fails that test counts as bonded, but for a noble gas's. The energy that is simply called the well's is that of the lowest before the path's first hump, or where the faces are alike, of any deeper one after its last, whose mirror image would come first. One within the opening is any between the first and last humps, and can lie outside the sheet. The contacts are the shortest, and the tightest for the atoms' covalent radii, and needn't be whole shells. An element's widening is the mean move, away from the gas and within the sheet's plane, of its atom that is nearest to the gas and any up to 0.3 Å further.", "empty_sheet": {"cell": "C102O10", "lattice_constant_A": 2.456, "faces_are_alike": true, "widest_straight_channel_radius_to_the_nuclei_A": 3.94, "buckling_A": 0.0, "cell_moment_muB": 0, "about": "This is the lowest form that was found from starts near the plain cut. One whose atoms have hopped to other sites could be lower.", "largest_move_as_the_opening_relaxed_A": 0.09}, "free_gas": {"moment_muB": 0}, "outcome": "In r²SCAN+rVV10 the path's images show no hump of over 0.02 eV, so no saddle was climbed.", "energies": {"well_over_the_free_gas_eV": {"r²SCAN+rVV10": -0.145, "HSE06+D3(BJ)": -0.181, "rev-vdW-DF2": -0.141, "RPBE+D3(0)": -0.15}}, "agreement": {"well_over_the_free_gas": "The 4 functionals span 0.040 eV (28% of r²SCAN+rVV10's value), and agree on the sign."}, "well": {"height_A": -0.23, "from_the_axis_A": 0.02, "closest_contacts_A": ["Xe to O 3.93", "Xe to O 3.94", "Xe to O 3.95", "Xe to O 3.96", "Xe to O 4.27", "Xe to O 4.28"], "bader_charge_e": 0.01, "largest_move_of_a_sheet_atom_A": 0.0, "cell_moment_muB": 0}, "path": {"about": "In r²SCAN+rVV10 on the quicker settings and the coarser mesh, with the smearing's entropy. Here energies count from the first image, in which the gas is already near the sheet, at about -0.06 eV from the free gas. The images include the saddles that were climbed. The others are only roughly relaxed, on springs, and can lie a few per cent over those. Of two humps that mirror each other only one was climbed.", "images_height_A": [3.0, 2.46, 1.91, 1.36, 0.82, 0.27, -0.27, -0.82, -1.36, -1.91, -2.46, -3.0], "images_eV": [0.0, -0.02, -0.04, -0.06, -0.07, -0.08, -0.08, -0.07, -0.06, -0.04, -0.02, 0.0]}, "structures": {"about": "Cartesian positions in Å, from r²SCAN+rVV10, of the guest and then of 30 of the sheet's atoms about its way.", "cell": [[19.648, 0.0, 0.0], [-9.824, 17.016, 0.0], [0.0, 0.0, 14.0]], "empty": ["C -3.02 4.57 0.00", "O -1.75 3.91 0.00", "O 1.75 -3.91 0.00", "C 3.02 -4.57 0.00", "C -0.61 4.66 0.00", "O 0.53 3.90 0.00", "C -0.61 6.02 0.00", "C 4.23 -3.85 0.00", "O 4.25 -2.45 0.00", "O 4.26 0.44 0.00", "C 5.47 -0.33 0.00", "O 3.11 2.41 0.00", "C 4.34 1.80 0.00", "C 1.81 4.55 0.00", "C 3.03 3.84 0.00", "C 5.45 -1.74 0.00", "C 5.52 2.48 0.00", "C -5.52 -2.48 0.00", "C -5.47 0.33 0.00", "O -4.26 -0.44 0.00", "C -5.45 1.74 0.00", "C -3.03 -3.84 0.00", "C -1.81 -4.55 0.00", "C -4.34 -1.80 0.00", "O -3.11 -2.41 0.00", "O -4.25 2.45 0.00", "C -4.23 3.85 0.00", "C 0.61 -6.02 0.00", "O -0.53 -3.90 0.00", "C 0.61 -4.66 0.00"], "well": ["Xe -0.01 0.01 -0.23", "C -3.02 4.57 0.00", "O -1.75 3.91 0.00", "O 1.75 -3.91 0.00", "C 3.02 -4.57 0.00", "C -0.61 4.66 0.00", "O 0.53 3.90 0.00", "C -0.61 6.02 0.00", "C 4.23 -3.85 0.00", "O 4.25 -2.45 0.00", "O 4.26 0.44 0.00", "C 5.47 -0.33 0.00", "O 3.11 2.41 0.00", "C 4.34 1.80 0.00", "C 1.81 4.55 0.00", "C 3.03 3.84 0.00", "C 5.45 -1.74 0.00", "C 5.52 2.48 0.00", "C -5.52 -2.48 0.00", "C -5.47 0.33 0.00", "O -4.26 -0.44 0.00", "C -5.45 1.74 0.00", "C -3.03 -3.84 0.00", "C -1.81 -4.55 0.00", "C -4.34 -1.80 0.00", "O -3.11 -2.41 0.00", "O -4.25 2.45 0.01", "C -4.23 3.85 0.00", "C 0.61 -6.02 0.00", "O -0.53 -3.90 0.00", "C 0.61 -4.66 0.00"]}, "run_times": ["r²SCAN+rVV10 relaxations of the perfect sheet's unit in VASP, at eight lattice constants (2 atoms): 292 s on 8 vCPUs (AMD EPYC).", "starting structures, relaxed by the learned potential PET-MAD-S 1.6, 2 runs (112 atoms): 82 to 288 s each on 4 vCPUs (AMD EPYC).", "r²SCAN+rVV10 relaxation in VASP, with any trials of other spin states, 6 runs (112 to 113 atoms): 3,124 to 12,838 s each on 16 vCPUs (AMD EPYC).", "a search for resting places and paths, by the learned potential PET-MAD-S 1.6 (113 atoms): 167 s on 8 vCPUs (Intel Xeon).", "r²SCAN+rVV10 relaxation of one image across its path, in VASP, 12 runs (113 atoms): 577 to 1,834 s each on 16 vCPUs (AMD EPYC, Intel Xeon).", "single points in VASP, with any trials of other spin states, by r²SCAN+rVV10, rev-vdW-DF2, RPBE+D3(0), 2 runs (112 to 113 atoms): 13,685 to 15,725 s each on 16 vCPUs (AMD EPYC).", "single points in VASP, with any trials of other spin states, by r²SCAN+rVV10, HSE06+D3(BJ), 2 runs (112 to 113 atoms): 8,677 to 13,142 s each on 32 vCPUs (AMD EPYC, Intel Xeon).", "single points in VASP, with any trials of other spin states, by r²SCAN+rVV10, rev-vdW-DF2, RPBE+D3(0) (1 atoms): 345 s on 8 vCPUs (Intel Xeon).", "single points in VASP, with any trials of other spin states, by r²SCAN+rVV10, HSE06+D3(BJ) (1 atoms): 162 s on 8 vCPUs (AMD EPYC).", "single points in VASP, with any trials of other spin states, by r²SCAN+rVV10 (1 atoms): 55 s on 8 vCPUs (AMD EPYC)."]}